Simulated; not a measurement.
{"formula": "Ag3IrI2Cl6", "space_group": "C2/m", "property": "band gap", "method": {"name": "HSE06, without phonons or spin–orbit coupling", "program": "dft", "known_error": "In our tests HSE06 closed several narrow gaps, of up to 0.3 eV, and an optical one of 0.75 eV. A zero can also be false where the real crystal has a lower symmetry."}, "notes": ["The calculation keeps the crystal's symmetry, so it could miss a gap that needs orbitals or charges to order, or atoms to pair."], "caution": "The crystal's structure or ground state is in some doubt; see the notes after the results.", "values": {"band_gap_eV": 0.0, "band_gap_with_spin_orbit_eV": null}, "structure": {"cell": {"a": 13.954, "b": 7.25, "c": 5.852, "beta": 90.26}, "sites": [["Ag", "2a", 0, 0, 0], ["Ag", "4f", 0.25, 0.25, 0.5], ["Ir", "2d", 0, 0.5, 0.5], ["I", "4i", 0.1859, 0, 0.1796], ["Cl", "4i", 0.3682, 0, 0.7382], ["Cl", "8j", 0.0751, 0.2713, 0.7179]], "relaxed_in": "r²SCAN+rVV10", "starting_structure": "a calculated one from the Alexandria database"}, "ground_state": {"method": "r²SCAN+rVV10", "program": "dft", "energy_above_hull_meV_per_atom": 30, "band_gap_eV": 0.0, "band_gap_with_spin_orbit_eV": 0.0, "magnetic_order": "none"}, "notes_on_the_results": {"notes": ["HSE06 with spin–orbit coupling wasn't run, since so plain a metal would have no gap with it either.", "The remaining notes are on the crystal's structure and ground state.", "In our runs, under 1% of the halogen-rich crystals that began from a measured structure were metals without moments. So the real crystal may distort, split its valences or take moments, and have a gap, though HSE06 seldom opened one in such a metal's own structure."]}, "run_times": {"this_property": ["HSE06 single point with band energies (12 atoms, 48 k-points, bands at 9 k-points): 21 s on 16 vCPUs (AMD EPYC).", "HSE06 single point (12 atoms, 48 k-points): 12 s on 16 vCPUs (AMD EPYC).", "Together these used 8.8 vCPU-minutes."]}}